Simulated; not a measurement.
{"fragment": "SiI3CH2CHCH2", "formula": "SiC3H5I3", "face": "NiSi(010)", "about": "Part of a network of reactions for the thermal atomic layer deposition of NiSi on itself. The slab was cut from the crystal at rev-vdW-DF2's lattice (a = 5.156, b = 3.364, c = 5.600 Å), and is 6.7 Å thick, with its lowest 40% of atoms held and Ni and Si outermost. In rev-vdW-DF2 its surface energy is 16% above that of the lowest face that was tried, (111), at chemical potentials midway between those of the film's equilibria with its two neighbouring solids. In rev-vdW-DF2's tests of this slab with Cl, CO and an adatom, a finer k-mesh than the energies' moved an energy of adsorption by up to 0.01 eV (0.9%), a wider cell (where the site was the same) by 0.05 eV (3.9%), and more held layers by 0.03 eV (2.3%), where the percentages are of those energies' mean size. Large adsorbates in the wide cell also shift the top atoms sideways, by up to 0.5 Å, which those tests don't cover. ", "method": "Plane-wave PAW DFT. rev-vdW-DF2 made the structures and vibrations, from starts that learned potentials proposed, and r²SCAN+rVV10, optB88-vdW and RPBE are single points on those structures. optB88-vdW is close kin to rev-vdW-DF2, so their agreement shows little, and RPBE has no dispersion, so it binds large fragments too weakly. A star marks what is adsorbed. Each fragment is alone in its cell on a clean face, where a film that grows is crowded and rough. Energies are electronic, with no zero-point energy unless they say so. The slab is Ni40Si40, with its lowest 32 atoms held, in a cell of 1.16 nm² by 25 Å, with a dipole correction. Its k-mesh is 2×2 shifted for structures and 3×3 shifted for energies, which are extrapolated from a Gaussian smearing of 0.2 eV. Each energy had a search for lower electronic states. rev-vdW-DF2's also tested for a magnet, and the other methods have spin only where it found one. Free molecules and solids were relaxed in rev-vdW-DF2 too, in cells and meshes of their own, and each method has one cutoff for them and the slab. Atoms count as bonded within 1.22 times the sum of their covalent radii plus 0.1 Å, and hollows of different stacking aren't told apart. Wavenumbers are with the slab held still, so by the reduced mass the stretch of a bond to one of its atoms is too low, by up to about half where that atom is much the lighter.", "search": "The learned potential PET-MAD relaxed 112 starts, which were made by bringing the free molecule down onto the face, so a form that lies behind a barrier isn't among them. It then tried 96 changes to the lowest. Another learned potential relaxed 144 more starts. DFT relaxed 5 of the proposed structures.", "known_errors": ["Against 9 binding energies of H, O and small molecules on Ru, Rh and Ir, derived from measurements, the mean absolute error was 0.33 eV (29% of the mean size) in rev-vdW-DF2, 0.49 (43%) in r²SCAN+rVV10, 0.33 (29%) in optB88-vdW and 0.29 (25%) in RPBE. In rev-vdW-DF2, all of them were too strong. RPBE's error is mostly that of NH₃ and two alkanes, which it binds too weakly or not at all. In rev-vdW-DF2, 7 differences between them of over 0.2 eV (0.61 on average) were 25% off, and 100% had the right sign. So rev-vdW-DF2 missed our pass mark (0.2 eV and 25%, with differences under 50% off and 85% right in sign). Trends between faces are barely tested. No measured case had a halogen, a precursor or a large ligand, or was on Mo or a compound.", "A random 75 early fragments were searched again, about three times as hard and from another seed. In rev-vdW-DF2 that found a state over 0.1 eV lower (3% of a mean formation energy) in 6 of them, by at most 0.8 eV. The larger ones among them had had about 50 to 65 starts on PET-MAD, where later ones have 112."], "adsorption_energy_eV": {"reaction": "SiI3CH2CHCH2(g) → SiI3CH2CHCH2*", "rev-vdW-DF2": -2.36, "r²SCAN+rVV10": -2.73, "optB88-vdW": -2.33, "RPBE": -0.54, "range": "2.19 eV, 110% of their mean size (0.40 eV without RPBE)", "signs": "agree"}, "formation_energy_eV": {"reaction": "3 CH4(g) + SiH4(g) + 3 HI(g) → SiI3CH2CHCH2* + 7 H2(g)", "rev-vdW-DF2": -1.55, "r²SCAN+rVV10": -1.65, "optB88-vdW": -1.62, "RPBE": 0.95, "range": "2.60 eV, 180% of their mean size (0.10 eV without RPBE)", "signs": "differ, but only by RPBE's"}, "desorption": {"about": "Whole, by detailed balance with an ideal gas, assuming that every collision sticks with no barrier, on 15 sites a nm². It may react sooner. The adsorbate's atoms vibrate harmonically on a rigid slab, with imaginary modes and those under 50 cm⁻¹ raised to that, which understates the entropy of what is loosely bound.", "°C": [200, 300, 400], "rev-vdW-DF2_zero_point_change_on_adsorbing_eV": 0.02, "free_energy_of_adsorption_at_10_Pa_eV": {"rev-vdW-DF2": [-0.75, -0.41, -0.08], "r²SCAN+rVV10": [-1.12, -0.79, -0.46], "optB88-vdW": [-0.72, -0.39, -0.06]}, "log10_rate_constant_per_s": {"rev-vdW-DF2": [-4.4, -0.1, 2.9], "r²SCAN+rVV10": [-8.3, -3.4, 0.1], "optB88-vdW": [-4.1, 0.1, 3.1], "range": [4.2, 3.5, 3.0]}, "unbound_at_this_structure_or_too_weakly_bound_for_a_rate_in": ["RPBE"]}, "in_rev-vdW-DF2": {"bonded": "C to 1 Si (×2); I to 1 Ni (×2)", "bonds_to_the_slab_Å": {"C1–Si(s)": [1.93], "C4–Si(s)": [1.98], "I10–Ni(s)": [2.67], "I12–Ni(s)": [2.74]}, "own_bonds_Å": {"C1–C4": 1.54, "C4–C6": 1.55, "C6–Si9": 1.87, "Si9–I10": 2.53, "Si9–I11": 2.46, "Si9–I12": 2.5}, "bader_charge_e": -1.17, "bader_charges_e": {"C1": -0.62, "C4": -0.57, "C6": -0.7, "Si9": 1.78, "I10": -0.31, "I11": -0.46, "I12": -0.36}, "work_function_eV": {"clean": 5.01, "with_it": 4.29}, "d_band_centre_of_the_bonded_atoms_when_clean_eV": -1.77, "largest_move_of_a_slab_atom_Å": 0.2, "wavenumbers_cm-1": "21 23 34 44 56 67 78 87 97 158 191 236 295 329 354 412 490 595 660 712 740 907 979 1004 1094 1104 1159 1190 1268 1368 1387 2720 2901 2906 2954 2955", "poses_and_their_eV_above_it_on_the_structures_mesh": [["C to 1 Si (×2); I to 1 Ni (×2)", 0.0], ["C to 1 Si (×2); I to 1 Ni (×2)", 0.04], ["C to 1 Si (×2); I to 1 Ni", 0.13], ["C to 1 Si (×2); I to 1 Ni", 0.19], ["C to 1 Si (×2); I to 1 Si; I to 1 Ni", 0.34]], "structure_Å": "C1 0.00 0.00 1.71; H2 -0.99 -0.47 1.81; H3 0.63 -0.36 2.54; C4 -0.08 1.54 1.73; H5 0.93 1.92 1.46; C6 -0.35 2.09 3.15; H7 -0.07 1.34 3.90; H8 0.28 2.98 3.34; Si9 -2.06 2.70 3.63; I10 -2.30 4.94 2.48; I11 -2.22 2.91 6.08; I12 -3.85 1.20 2.76; Si(s) 0.85 -0.42 0.03; Si(s) -1.11 2.13 0.15; Ni(s) -2.71 3.85 0.08; Ni(s) -3.31 1.28 0.07"}, "run_times": ["a search for a fragment's poses with the learned potential PET-MAD (92 atoms): 948 s on 16 vCPUs (AMD EPYC).", "relaxations with a learned potential, and not DFT (92 atoms): 20 s on one shared H100.", "rev-vdW-DF2 relaxation of a slab, 6 runs (80 to 92 atoms): 40 to 131 s each on 16 vCPUs (AMD EPYC, Intel Xeon).", "rev-vdW-DF2 single point on a slab, with a search for lower electronic states, 3 runs (80 to 92 atoms): 38 to 545 s each on 16 vCPUs (AMD EPYC, Intel Xeon).", "r²SCAN+rVV10 single point on a slab, with a search for lower electronic states, 2 runs (80 to 92 atoms): 477 to 513 s each on 16 vCPUs (Intel Xeon).", "optB88-vdW single point on a slab, with a search for lower electronic states, 2 runs (80 to 92 atoms): 35 to 56 s each on 16 vCPUs (AMD EPYC).", "RPBE single point on a slab, with a search for lower electronic states, 2 runs (80 to 92 atoms): 28 to 55 s each on 16 vCPUs (AMD EPYC, Intel Xeon).", "rev-vdW-DF2 force constants of an adsorbate by finite differences in the DFT code, 2 runs (92 atoms): 566 to 655 s each on 16 vCPUs (AMD EPYC, Intel Xeon)."]}